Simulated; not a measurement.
{"formula": "Rb6Co3Cl14", "space_group": "P1", "property": "band gap", "method": {"name": "HSE06, without phonons or spin–orbit coupling", "program": "dft", "known_error": "In our tests on 44 magnetic insulators of 3d metals, HSE06 missed the measured gap, mostly an edge of absorption, by 0.7 eV on average, and was usually too wide."}, "notes": ["Those differ slightly, which adds to the error of any difference between the runs, and can by itself fail a check.", "The least direct gap is taken within one spin.", "HSE06 can hold up moments and open a false gap in a compound that is really a metal, as many with one d electron or a mixed valence are.", "Coordinates of k are in the reciprocal axes of the conventional cell.", "The remaining notes are on the crystal's structure and ground state.", "r²SCAN+U+rVV10 can choose the wrong magnetic order, or give one to a crystal that really has none.", "With a U, an order of the d orbitals can distort a crystal far more than it really does."], "caution": "The crystal's structure or ground state is in some doubt; see the notes after the results.", "structure": {"cell": {"a": 6.091, "b": 11.355, "c": 11.444, "alpha": 60.49, "beta": 89.45, "gamma": 89.57}, "sites": [["Rb", "1a", 0, 0, 0], ["Rb", "1a", 0.002, 0.484, 0.4109], ["Rb", "1a", 0.0118, 0.8932, 0.5122], ["Rb", "1a", 0.4586, 0.2648, 0.2721], ["Rb", "1a", 0.4619, 0.7576, 0.8718], ["Rb", "1a", 0.464, 0.3599, 0.7804], ["Co", "1a", 0.0294, 0.4606, 0.9767], ["Co", "1a", 0.5525, 0.7914, 0.3059], ["Co", "1a", 0.7221, 0.1262, 0.6412], ["Cl", "1a", 0.1417, 0.5973, 0.7593], ["Cl", "1a", 0.1434, 0.5444, 0.1113], ["Cl", "1a", 0.1469, 0.2428, 0.0551], ["Cl", "1a", 0.192, 0.7914, 0.301], ["Cl", "1a", 0.5023, 0.0531, 0.8446], ["Cl", "1a", 0.5021, 0.3254, 0.5167], ["Cl", "1a", 0.5034, 0.001, 0.5687], ["Cl", "1a", 0.6586, 0.459, 0.9781], ["Cl", "1a", 0.6613, 0.7133, 0.1762], ["Cl", "1a", 0.6621, 0.6658, 0.5123], ["Cl", "1a", 0.6685, 0.9954, 0.2408], ["Cl", "1a", 0.9414, 0.1969, 0.4394], ["Cl", "1a", 0.9418, 0.2527, 0.7115], ["Cl", "1a", 0.943, 0.9298, 0.7664]], "relaxed_in": "r²SCAN+U+rVV10 (U = 2.3 eV on Co)", "starting_structure": "a calculated one from the Alexandria database"}, "values": {"band_gap_eV": 1.16, "gap_type": "between opposite spins", "valence_top_at": "Γ", "conduction_bottom_at": "zone-boundary point k = (0.5, 0.5, 0.5)", "least_direct_gap_eV": 1.59, "least_direct_gap_at": "zone-boundary point k = (0, 0.5, 0)", "sizes_of_the_largest_moments_within_atomic_spheres_μB": {"Co": 3.07, "Cl": 0.18}}, "ground_state": {"method": "r²SCAN+U+rVV10", "program": "dft", "energy_above_hull_meV_per_atom": 57, "band_gap_eV": 0.33, "magnetic_order": "ferrimagnetic", "kind_of_order_is_decided_in_this_method": false}, "notes_on_the_results": {"notes": ["The valence top is in the majority spin, and the conduction bottom in the other.", "The remaining notes are on the crystal's structure and ground state.", "The crystal's relaxation began in space group P3 with 23 atoms in the primitive cell, and didn't keep that symmetry.", "The magnetic order is undecided, since the lowest states are too close to rank with confidence."]}, "run_times": {"this_property": ["HSE06 single point with band energies (23 atoms, 12 k-points, bands at 4 k-points, spin-polarised): 2.9 min on 32 vCPUs (Intel Xeon).", "PBEsol+U single point (23 atoms, 8 k-points, spin-polarised): 1.7 min on 4 vCPUs (Intel Xeon).", "PBEsol+U single point, 4 runs (23 atoms, 8 k-points, spin-polarised): 17 to 36 s each on 16 vCPUs (Intel Xeon), summing to 1.7 min.", "PBEsol+U search for the lowest filling of the orbitals (23 atoms, 8 k-points, spin-polarised, light settings): 6.6 min on 4 vCPUs (Intel Xeon).", "PBEsol+U single point (23 atoms, 8 k-points, spin-polarised): 52 s on 16 vCPUs (Intel Xeon).", "HSE06 single point with band energies (23 atoms, 12 k-points, bands at 4 k-points, spin-polarised): 42 min on 32 vCPUs (Intel Xeon).", "Together these used 25 vCPU-hours."]}}